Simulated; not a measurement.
{"formula": "AgTaO3", "space_group": "R-3c", "property": "band gap", "method": {"name": "HSE06, without phonons or spin–orbit coupling, but for the values that name the coupling", "program": "dft", "known_error": "In our tests on 25 oxides of early transition metals to which it gave 2 to 4 eV, HSE06 missed the measured gap, mostly an edge of absorption, by 0.4 eV on average, and was usually too wide."}, "notes": ["HSE06's band edges were sought on its k-mesh, at points where the ground state's bands lie at or near their edges, and where its own levels pointed to a narrower gap. So a place that symmetry doesn't fix is usually taken from those bands, and is only rough.", "The change that spin–orbit coupling makes to the gap is from HSE06 made self-consistent with it.", "Coordinates of k are in the reciprocal axes of the conventional cell."], "values": {"band_gap_eV": 3.41, "gap_type": "indirect", "valence_top_at": "near k = (0.53, 0, 0.11)", "conduction_bottom_at": "zone-boundary point k = (0, 0.5, 1)", "least_direct_gap_eV": 3.52, "least_direct_gap_at": "zone-boundary point k = (0, 0.5, 1)", "band_gap_with_spin_orbit_eV": 3.37, "gap_type_with_spin_orbit": "indirect, but nearly direct", "least_direct_gap_with_spin_orbit_eV": 3.39}, "structure": {"cell": {"a": 5.522, "c": 13.763}, "sites": [["Ag", "6a", 0, 0, 0.25], ["Ta", "6b", 0, 0, 0], ["O", "18e", 0.442, 0, 0.25]], "relaxed_in": "r²SCAN", "starting_structure": "a calculated one from the Materials Project"}, "ground_state": {"method": "r²SCAN", "program": "dft", "energy_above_hull_meV_per_atom": 0, "band_gap_eV": 2.31, "band_gap_with_spin_orbit_eV": 2.25, "magnetic_order": "none"}, "run_times": {"this_property": ["HSE06 single point with band energies, 2 runs (10 atoms, bands at 2 k-points): 8 s (3×3×3 k-mesh) and 20 s (4×4×4 k-mesh) on 16 vCPUs.", "HSE06+SOC single point with band energies (10 atoms, 3×3×3 k-mesh, bands at 2 k-points): 39 s on 16 vCPUs (AMD EPYC).", "Together these used 18 vCPU-minutes."]}}